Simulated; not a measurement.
{"material": "amorphous Al₅₀Zr₃₅Ba₁₅ oxide", "family": "optical oxide films and glasses", "design": {"base": "Al", "second": "Zr", "second_percent": 35, "third": "Ba", "third_percent": 15, "fourth": null, "fourth_percent": 0}, "nominal_atomic_percent": {"Al": 19.23, "Ba": 5.77, "O": 61.54, "Zr": 13.46}, "method": "One cell of this glass, which learned potentials quenched from the melt and DFT then relaxed. One cell's values scatter about the glass's. Springs kept the hot anions from pairing. So fast a quench leaves more disorder than a real glass has, and the composition may really crystallise or unmix. VASP then calculated the cells in r²SCAN+rVV10 at one k-point, without spin. A cell counts as relaxed if no force is over 0.15 eV/Å. A learned potential proposes how the ions follow a strain or a field, and directions in which it slides are pinned. That can leave one cell's modulus a fifth too high. The moduli are Voigt's averages, an upper bound. Neighbours are counted within 1.32 times the cation's usual distance to its three nearest anions, and their means are over the cations. The mean bond length averages each kind of bond's median. The formation energy is from the elements' crystals and molecules, whose runs had their own cutoff and k-meshes, with no correction. The electrons' responses are plain r²SCAN's. The spectrum is of independent electrons on a finer mesh, with the empty bands raised by HSE06's shift. Tauc's line is fitted where α is 30,000 to 200,000 per cm, and no gap is given where it ends well below the cells' lowest transitions. The index is at 633 nm, from ε∞ in a finite field, with that spectrum's dispersion.", "check_against_measurements": {"summary": "Against measurements on dense films and bulk glasses of oxides and oxynitrides, this method's mean error, and its root-mean-square error in a change, were: density 1% low and 5% (45 cases); Young's modulus 18% low and 21% (29 cases); index 1% high and 3% (34 cases); dielectric constant κ 3% low and 37% (76 cases); Tauc gap 13% low and 23% (31 cases, and 1 with no value). Over amorphous materials of all sorts, they were 1% high and 2% for 50 bond lengths, and 1% high and 13% for 53 coordination numbers. No formation energy or thermal conductivity was compared.", "properties": {"density": {"bar": "met", "least_change_taken_as_resolved": "12%"}, "Young's modulus": {"bar": "missed, with an error in a change of 21% (23% among films), against a bar of 11% and 64% for predicting no change", "least_change_taken_as_resolved": "26%"}, "refractive index": {"bar": "missed, with an error in a change of 4.1% among films, against a bar of 3.5% and 19% for predicting no change", "least_change_taken_as_resolved": "7%"}, "dielectric constant κ": {"bar": "missed, with an error in a change of 37% (45% among films), against a bar of 15% and 90% for predicting no change", "least_change_taken_as_resolved": "57%"}, "Tauc gap": {"bar": "missed, with an error in a change of 23%, against a bar of 9% and 39% for predicting no change", "least_change_taken_as_resolved": "26%"}, "mean bond length": {"bar": "missed, with an error in a change of 2.7% among films, against a bar of 2% and 22% for predicting no change", "least_change_taken_as_resolved": "4%"}, "mean coordination number": {"bar": "missed, with an error in a change of 13% (15% among films), against a bar of 10% and 69% for predicting no change", "least_change_taken_as_resolved": "17%"}}}, "known_limit": "In the comparison with measurements, five of nine films with much La or Zr had a calculated κ of 1.6 to 1.8 times the measured one, though two of LaLuO₃ had a third too little. So a rise in κ that comes from adding either may not be real.", "atoms_in_the_cell": {"Al": 20, "Ba": 6, "O": 64, "Zr": 14}, "density_g_per_cm3": 4.595, "youngs_modulus_gpa": 117.911, "mean_coordination": 5.975, "mean_bond_length_angstrom": 2.205, "formation_energy_ev_per_atom": -3.401, "static_dielectric_constant": 14.378, "refractive_index": 1.909, "tauc_gap_ev": 5.223, "bulk_modulus_gpa": 97.749, "shear_modulus_gpa": 45.387, "electronic_dielectric_constant": 3.551, "hse06_gap_between_levels_at_gamma_ev": 5.098, "failures": [], "structure_from_the_learned_potential": {"cubic_cell_side_angstrom": 10.998, "positions_angstrom": {"Al": [[0.975, 4.546, 1.613], [6.32, 5.228, 2.319], [2.107, 0.96, 10.237], [5.817, 1.303, 6.981], [4.776, 5.55, 4.524], [7.1, 2.36, 1.803], [6.432, 9.345, 6.063], [10.943, 7.508, 7.544], [8.918, 9.343, 1.926], [4.232, 2.97, 5.718], [5.913, 8.258, 3.129], [1.41, 3.336, 9.391], [7.848, 6.529, 4.648], [7.199, 10.927, 0.675], [6.938, 4.109, 6.618], [4.107, 3.348, 8.927], [7.142, 1.869, 9.22], [9.889, 5.249, 9.271], [9.293, 9.822, 7.0], [10.524, 8.157, 4.456]], "Ba": [[10.02, 1.918, 0.42], [2.206, 6.724, 10.359], [4.016, 6.672, 7.457], [3.9, 2.943, 1.387], [8.787, 0.702, 4.369], [1.732, 10.6, 6.323]], "O": [[7.986, 9.59, 10.851], [1.572, 3.146, 2.475], [7.843, 10.341, 6.227], [10.498, 8.657, 6.198], [4.828, 4.669, 3.056], [6.542, 6.248, 0.874], [2.847, 4.06, 5.364], [10.606, 6.356, 10.482], [0.962, 2.374, 6.439], [10.887, 4.007, 8.394], [4.336, 2.37, 7.398], [7.302, 1.576, 0.145], [2.047, 5.908, 1.937], [8.235, 7.224, 10.225], [2.046, 8.692, 1.313], [5.998, 8.632, 7.674], [5.651, 10.192, 0.808], [3.01, 2.46, 10.013], [7.096, 5.178, 8.021], [0.445, 8.419, 8.982], [4.33, 4.934, 9.871], [2.508, 4.183, 8.216], [1.247, 6.466, 7.005], [0.634, 0.677, 3.737], [3.576, 6.796, 4.684], [3.198, 9.078, 7.621], [3.324, 10.789, 9.919], [8.912, 1.822, 9.089], [10.294, 4.753, 2.013], [6.434, 3.851, 1.169], [5.094, 10.734, 6.351], [5.845, 3.063, 9.51], [1.904, 0.433, 0.921], [1.211, 8.491, 3.873], [8.904, 8.905, 8.411], [7.884, 4.89, 5.347], [6.026, 6.892, 9.411], [5.886, 9.523, 4.32], [5.819, 1.411, 2.593], [0.341, 4.3, 4.652], [7.315, 8.441, 2.133], [5.707, 1.976, 5.248], [9.421, 2.825, 5.632], [6.103, 0.511, 8.637], [9.687, 7.797, 1.329], [3.461, 10.526, 2.887], [9.596, 6.376, 7.913], [8.635, 4.594, 10.382], [6.144, 6.666, 3.92], [8.264, 0.032, 2.031], [4.467, 8.596, 10.292], [9.924, 9.452, 3.418], [5.285, 4.573, 5.935], [7.167, 2.488, 7.314], [3.279, 1.633, 4.712], [10.481, 10.076, 0.838], [10.291, 0.235, 6.963], [4.502, 8.047, 2.081], [8.003, 5.474, 2.861], [1.094, 4.111, 10.923], [9.616, 6.679, 4.382], [0.747, 1.626, 9.346], [7.439, 7.673, 5.961], [8.507, 2.778, 2.8]], "Zr": [[9.891, 8.506, 10.29], [0.849, 10.161, 2.337], [8.97, 5.974, 1.004], [6.376, 4.945, 10.098], [4.637, 9.923, 8.566], [6.397, 8.152, 0.08], [9.38, 4.238, 4.019], [1.444, 2.463, 4.321], [10.037, 2.136, 7.443], [4.887, 0.407, 4.072], [3.654, 9.913, 0.852], [1.262, 4.51, 6.552], [2.707, 7.42, 2.981], [7.594, 7.24, 8.088]]}}, "structure_relaxed_by_dft": {"cubic_cell_side_angstrom": 10.982, "positions_angstrom": {"Al": [[1.008, 4.554, 1.588], [6.263, 5.288, 2.417], [2.074, 0.963, 10.169], [5.86, 1.247, 6.991], [4.329, 5.236, 4.575], [7.117, 2.397, 1.815], [6.42, 9.301, 6.078], [10.908, 7.506, 7.541], [8.876, 9.347, 1.923], [4.241, 2.859, 5.744], [5.895, 8.21, 3.155], [1.448, 3.364, 9.34], [7.793, 6.499, 4.65], [7.182, 10.948, 0.663], [6.924, 4.107, 6.615], [4.135, 3.327, 8.904], [7.168, 1.886, 9.209], [9.905, 5.244, 9.27], [9.279, 9.814, 6.995], [10.488, 8.143, 4.441]], "Ba": [[10.032, 1.947, 0.442], [2.221, 6.769, 10.303], [4.11, 6.631, 7.444], [3.932, 2.897, 1.339], [8.734, 0.73, 4.375], [1.77, 10.472, 6.226]], "O": [[7.957, 9.583, 10.849], [1.616, 3.155, 2.453], [7.81, 10.338, 6.249], [10.464, 8.637, 6.186], [4.732, 4.641, 3.022], [6.498, 6.268, 0.922], [2.963, 4.097, 5.261], [10.589, 6.375, 10.473], [1.063, 2.404, 6.42], [10.931, 4.048, 8.354], [4.349, 2.293, 7.417], [7.333, 1.623, 0.15], [2.066, 5.922, 1.894], [8.203, 7.217, 10.232], [2.023, 8.696, 1.303], [6.006, 8.608, 7.703], [5.604, 10.272, 0.752], [2.996, 2.456, 9.964], [7.022, 5.187, 8.016], [0.439, 8.426, 8.97], [4.323, 4.917, 9.86], [2.568, 4.182, 8.148], [1.236, 6.466, 7.01], [0.595, 0.711, 3.686], [3.516, 6.775, 4.668], [3.21, 8.997, 7.608], [3.279, 10.77, 9.85], [8.942, 1.845, 9.063], [10.316, 4.753, 2.014], [6.426, 3.891, 1.216], [5.069, 10.678, 6.401], [5.849, 3.055, 9.524], [1.868, 0.443, 0.871], [1.196, 8.504, 3.864], [8.898, 8.894, 8.403], [7.897, 4.862, 5.36], [5.995, 6.893, 9.443], [5.84, 9.479, 4.35], [5.843, 1.418, 2.603], [0.416, 4.335, 4.636], [7.265, 8.503, 2.141], [5.721, 1.886, 5.251], [9.518, 2.825, 5.63], [6.15, 0.495, 8.65], [9.635, 7.784, 1.356], [3.416, 10.533, 2.874], [9.574, 6.362, 7.918], [8.639, 4.585, 10.365], [6.138, 6.613, 3.853], [8.262, 0.065, 2.012], [4.429, 8.587, 10.299], [9.887, 9.45, 3.416], [5.273, 4.473, 5.919], [7.162, 2.487, 7.304], [3.272, 1.603, 4.728], [10.444, 10.055, 0.816], [10.317, 0.22, 6.915], [4.498, 8.085, 2.07], [8.006, 5.44, 2.861], [1.094, 4.119, 10.875], [9.583, 6.662, 4.392], [0.738, 1.66, 9.259], [7.397, 7.651, 5.964], [8.543, 2.789, 2.799]], "Zr": [[9.875, 8.504, 10.296], [0.821, 10.146, 2.32], [8.949, 5.957, 1.02], [6.351, 4.95, 10.14], [4.629, 9.911, 8.544], [6.358, 8.166, 0.121], [9.403, 4.261, 4.018], [1.44, 2.446, 4.292], [10.121, 2.112, 7.449], [4.891, 0.379, 4.043], [3.62, 9.927, 0.82], [1.273, 4.534, 6.527], [2.708, 7.435, 2.948], [7.576, 7.228, 8.122]]}}, "run_times": ["melt and quench on the learned potential PET-MAD-S 1.6 (with VASP's single points, to correct its pressure), 6 runs (104 atoms): 6,715 to 6,914 s each on 4 vCPUs (AMD EPYC).", "r²SCAN+rVV10 relaxation in VASP, 6 runs (104 atoms): 460 to 1,580 s each on 16 vCPUs (AMD EPYC).", "r²SCAN response to a field in VASP, 4 runs (104 atoms): 1,647 to 6,698 s each on 16 vCPUs (AMD EPYC).", "r²SCAN+rVV10 force constants in VASP, 4 runs (104 atoms): 618 to 877 s each on 16 vCPUs (AMD EPYC).", "r²SCAN+rVV10 elastic constants in VASP, 6 runs (104 atoms): 766 to 1,425 s each on 16 vCPUs (AMD EPYC, Intel Xeon).", "HSE06 levels in VASP, 4 runs (104 atoms): 321 to 384 s each on 16 vCPUs (AMD EPYC).", "r²SCAN optical spectrum in VASP, 4 runs (104 atoms): 806 to 1,556 s each on 16 vCPUs (AMD EPYC, Intel Xeon)."]}